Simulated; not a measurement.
{"formula": "SrAg2ScF8", "space_group": "P-1", "property": "band gap and magnetic moments under pressure", "method": {"name": "r²SCAN, from cells of slightly less and more volume with the shape and atoms relaxed, at 0 K", "program": "dft", "known_error": "In our tests of r²SCAN on nine mostly stiff crystals without moments, the gap's dE/d ln V was on average 1.0 eV from the measured one and its dE/dP 7 meV per GPa, though a soft crystal's error per GPa can be many times that, and those tests say nothing of a magnet's slopes."}, "notes": ["The remaining notes are on the crystal's structure and ground state.", "r²SCAN can choose the wrong magnetic order, or give one to a crystal that really has none."], "caution": "The crystal's structure or ground state is in some doubt; see the notes after the results.", "values": {"gap_slope_with_pressure_meV_per_GPa": null, "gap_slope_with_log_volume_eV": null, "least_direct_gap_slope_with_log_volume_eV": null, "log_moment_slope_with_log_volume": null, "hydrostatic_bulk_modulus_GPa": null}, "structure": {"cell": {"a": 4.282, "b": 5.443, "c": 7.325, "alpha": 91.36, "beta": 89.89, "gamma": 95.05}, "sites": [["Ag", "2i", 0.4892, 0.4977, 0.744], ["Sr", "1a", 0, 0, 0], ["Sc", "1b", 0, 0, 0.5], ["F", "2i", 0.0722, 0.7738, 0.2818], ["F", "2i", 0.0707, 0.7727, 0.7096], ["F", "2i", 0.4171, 0.2258, 0.5052], ["F", "2i", 0.4967, 0.2609, 0.0057]], "relaxed_in": "r²SCAN", "starting_structure": "a calculated one from the Alexandria database"}, "ground_state": {"method": "r²SCAN", "program": "dft", "energy_above_hull_meV_per_atom": 63, "band_gap_eV": 0.24, "magnetic_order": "antiferromagnetic", "kind_of_order_is_decided_in_this_method": false}, "notes_on_the_results": {"notes": ["Under pressure the cell has a strain that costs next to nothing, so no slope is given.", "The remaining notes are on the crystal's structure and ground state.", "The magnetic order is undecided, since the lowest states are too close to rank with confidence.", "The gap depends on the order: in r²SCAN and on the same k-points, another state, with a net moment of 1.0 μB per formula unit, has a gap that is 0.11 eV narrower.", "Without a U, the gap in r²SCAN of a compound with moments on an open d shell can be several times too narrow."]}, "run_times": {"this_property": ["r²SCAN relaxation in a fixed cell, 7 runs (24 atoms, 120 k-points, spin-polarised): from 72 s (2 steps) to 2.3 min (5 steps) on 16 vCPUs (AMD EPYC), summing to 13 min."]}}